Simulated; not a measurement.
{"formula": "ZrCrAl", "space_group": "Imma", "property": "electric field gradients and quadrupole couplings", "method": {"name": "r²SCAN", "program": "dft", "known_error": "In our tests on 74 crystals, none a known magnet or with a U, 83 quadrupole couplings lay typically 10% from the measured ones, but small ones can be far off, and in four salts with nearly degenerate d orbitals Fe's Mössbauer splittings were mostly 1.6 to 3 times too large."}, "notes": ["The gradients are for atoms at rest. Vzz is the tensor's principal value of largest size. A coupling is the size of eQVzz/h, for the isotope's tabulated quadrupole moment Q (Stone, IAEA, INDC(NDS)-0833, 2021).", "The remaining notes are on the crystal's structure and ground state.", "r²SCAN puts the magnetic metals Cr, Fe and Co too low in energy beside many of their compounds, so one that has been made can seem unstable, most of all where that element is among its competing phases.", "r²SCAN can give a metal moments that are too large, or that the real one lacks, and can choose the wrong order.", "r²SCAN's large moments on Cr made several metals' volumes over 5% too large in our tests."], "caution": "Some of these results are doubtful; see the notes after them.", "values": {"sites": {"Zr": {"Vzz_1e21_V_per_m2": -3.16, "asymmetry": 0.37, "isotope": "91Zr", "quadrupole_coupling_size_MHz": 13.5, "highest_NQR_line_MHz": 3.94}, "Cr": {"Vzz_1e21_V_per_m2": -2.45, "asymmetry": 0.25, "isotope": "53Cr", "quadrupole_coupling_size_MHz": 8.88, "highest_NQR_line_MHz": 4.49}, "Al": {"Vzz_1e21_V_per_m2": 1.51, "asymmetry": 0.34, "Vzz_axis": "at 79° to its shortest bond (to Cr)", "isotope": "27Al", "quadrupole_coupling_size_MHz": 5.37, "highest_NQR_line_MHz": 1.57}}}, "structure": {"cell": {"a": 5.238, "b": 5.416, "c": 7.467}, "sites": [["Zr", "4e", 0, 0.25, 0.6245], ["Cr", "4c", 0.25, 0.25, 0.25], ["Al", "4a", 0, 0, 0]], "relaxed_in": "r²SCAN", "starting_structure": "a guess, made by putting other elements into a known structure and scaling its cell"}, "ground_state": {"method": "r²SCAN", "program": "dft", "energy_above_hull_meV_per_atom": 60, "magnetic_order": "ferrimagnetic"}, "notes_on_the_results": {"notes": ["By Löwdin's projections, Al's p orbital along the axis of Vzz holds 0.78 electrons, and the two across it 0.93 each on average. These counts move charge from anions to cations, so they compare only between sites with like neighbours, and to about 0.03 electron. In our tests an imbalance of under 0.2 electron followed the gradient poorly.", "At Zr and Cr, a coarser mesh of k-points may change the gradient by up to a quarter, or by 0.04 × 10²¹ V/m² where it is small.", "The gradients are those of the magnetic state, whose order, uneven filling of the orbitals or slight distortion can give a site a gradient or an asymmetry that the structure's symmetry forbids. Where it makes a site's atoms differ, the largest is given. Vzz runs from −2.45 to +1.61 at Cr. An NQR line leaves out the hyperfine field of that order, which would split it.", "The remaining notes are on the crystal's structure and ground state.", "In its magnetic order, a distortion shifts atoms by up to 0.05 Å, which is averaged out in the structure that is given."]}, "run_times": {"this_property": ["r²SCAN single point with electric field gradients, 2 runs (12 atoms, spin-polarised): 38 s (420 k-points) and 59 s (864 k-points) on 16 vCPUs (AMD EPYC).", "r²SCAN single point (12 atoms, 420 k-points, spin-polarised): 39 s on 16 vCPUs (AMD EPYC).", "Together these used 36 vCPU-minutes."]}}